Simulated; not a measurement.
{"formula": "Cs2NaUCl6", "space_group": "Fm-3m", "property": "phonon spectrum", "method": {"name": "harmonic phonons by finite displacements in r²SCAN+U", "program": "Our DFT code for the forces and phonopy 4.13 for the interpolation, with our own scripts for the force constants and sums", "known_error": "In our tests of r²SCAN, 11 of 136 crystals with a measured structure had an imaginary mode, and in 7 crystals whose lowest mode was at 20i to 73i cm⁻¹, VASP's lay within 9 cm⁻¹ of it."}, "notes": ["The force constants are from frozen waves at 3 distinct wavevectors, on a superlattice that is at least 15 Å across.", "The LO–TO splitting is from Born charges and ε∞ found by perturbation theory in our DFT code with PBEsol+U, on the crystal as relaxed in PBEsol+U, with a U of 4 eV on uranium, so the longitudinal modes and the highest frequency are less sure than the rest.", "The zone's boundary is listed only where a wave doubles the cell.", "The dispersion's lines are in the reciprocal axes of the conventional cell, and run from Γ up to the wave that doubles the primitive cell. A point with * is interpolated, which is least sure for the lowest branches, and can make a real mode imaginary. At ζ = 0 the longitudinal modes have their shift for that direction.", "A negative frequency is an imaginary one.", "The vibrations are calculated without spin–orbit coupling, which can shift them with such heavy atoms.", "The remaining notes are on the crystal's structure and ground state.", "The ground state's moments on uranium are the spins alone, without the orbital moments that spin–orbit coupling brings. The real moments on uranium, and their order, may be quite different, or they may vanish.", "In our tests on UO₂, CeO₂ and CeF₃, the gap in r²SCAN+U was about 1 to 3 eV too narrow (against the measured gaps in Chen and Kaltsoyannis, J. Phys. Chem. C 126, 11426, 2022; Lukens et al., Chemical Science, 2023; and Itoh et al., Journal of Luminescence, 2009).", "With spin–orbit coupling a gap in r²SCAN+U is usually too narrow, so it needn't be nearer the real one than the gap without.", "r²SCAN+U can choose the wrong magnetic order, or give one to a crystal that really has none."], "caution": "Some of these results are doubtful; see the notes after them.", "structure": {"cell": {"a": 10.972}, "sites": [["Cs", "8c", 0.25, 0.25, 0.25], ["Na", "4a", 0, 0, 0], ["U", "4b", 0.5, 0.5, 0.5], ["Cl", "24e", 0.2495, 0, 0]], "relaxed_in": "r²SCAN+U (U = 1 eV on uranium)", "starting_structure": "a calculated one from the Materials Project"}, "values": {"has_imaginary_modes": true, "most_imaginary_frequency_cm-1": -27, "most_imaginary_at": "Γ", "highest_frequency_cm-1": 284, "optical_frequencies_at_gamma_cm-1": [-27, -27, -27, 36, 36, 36, 39, 39, 39, 58, 58, 58, 83, 83, 83, 105, 105, 105, 171, 171, 171, 225, 225, 239, 239, 239, 279], "frequencies_at_zone_boundary_cm-1": {"X": [-23, 31, 31, 31, 31, 31, 39, 39, 51, 51, 60, 60, 63, 66, 66, 82, 82, 84, 84, 94, 114, 172, 172, 177, 225, 239, 239, 240, 256, 272], "L": [29, 29, 34, 34, 34, 36, 40, 40, 40, 40, 41, 41, 61, 70, 70, 88, 88, 94, 94, 106, 108, 161, 161, 167, 224, 224, 242, 242, 270, 284]}, "dispersion_cm-1": {"(ζ, 0, 0)": {"ζ = 0": [-27, -27, -27, 0, 0, 0, 36, 36, 36, 39, 39, 51, 58, 58, 58, 83, 83, 105, 105, 105, 107, 171, 171, 173, 225, 225, 239, 239, 272, 279], "ζ = 1/2*": [-25, 21, 21, 29, 29, 34, 35, 35, 39, 40, 40, 60, 61, 62, 62, 82, 82, 98, 98, 103, 109, 164, 172, 172, 225, 231, 239, 239, 267, 279], "ζ = 1": [-23, 31, 31, 31, 31, 31, 39, 39, 51, 51, 60, 60, 63, 66, 66, 82, 82, 84, 84, 94, 114, 172, 172, 177, 225, 239, 239, 240, 256, 272]}, "(ζ, ζ, 0)": {"ζ = 0": [-27, -27, -27, 0, 0, 0, 36, 36, 36, 39, 39, 51, 58, 58, 58, 83, 83, 105, 105, 105, 107, 171, 171, 173, 225, 225, 239, 239, 272, 279], "ζ = 1/2*": [25, 28, 30, 32, 34, 35, 37, 38, 40, 41, 41, 56, 58, 64, 72, 82, 85, 95, 97, 106, 107, 160, 164, 174, 224, 228, 239, 242, 268, 281], "ζ = 1": [-23, 31, 31, 31, 31, 31, 39, 39, 51, 51, 60, 60, 63, 66, 66, 82, 82, 84, 84, 94, 114, 172, 172, 177, 225, 239, 239, 240, 256, 272]}, "(ζ, ζ, ζ)": {"ζ = 0": [-27, -27, -27, 0, 0, 0, 36, 36, 36, 39, 39, 51, 58, 58, 58, 83, 83, 105, 105, 105, 107, 171, 171, 173, 225, 225, 239, 239, 272, 279], "ζ = 1/4*": [-9, 11, 11, 22, 22, 34, 35, 35, 35, 42, 42, 52, 53, 64, 64, 84, 84, 102, 102, 106, 108, 166, 166, 170, 224, 224, 240, 240, 271, 282], "ζ = 1/2": [29, 29, 34, 34, 34, 36, 40, 40, 40, 40, 41, 41, 61, 70, 70, 88, 88, 94, 94, 106, 108, 161, 161, 167, 224, 224, 242, 242, 270, 284]}}, "density_of_states": {"bin_width_cm-1": 20, "percent_of_modes": [2, 23, 17, 7, 13, 7, 0, 0, 10, 0, 0, 9, 4, 5, 1], "percent_imaginary": 1.7}, "mean_frequency_cm-1": null, "zero_point_energy_meV_per_atom": null, "vibrational_entropy_J_per_K_mol_atoms": null, "isochoric_heat_capacity_J_per_K_mol_atoms": null}, "ground_state": {"method": "r²SCAN+U", "program": "our DFT code", "energy_above_hull_meV_per_atom": 0, "magnetic_order": "ferromagnetic", "kind_of_order_is_decided_in_this_method": false}, "notes_on_the_results": {"notes": ["There are imaginary modes at 2 of the 3 wavevectors that were calculated. The lowest calculated mode is 27i cm⁻¹ at Γ. It has 100% of its kinetic energy on Cl. Cl moves furthest. So the crystal would distort at 0 K, unless zero-point motion prevents it. Heat can make such a structure stable, which harmonic phonons can't show.", "The optical frequencies at Γ are without the shift of the longitudinal modes, which takes none above the highest.", "The sums over the modes don't count as values, since they need every mode to be real. With every imaginary mode, which is 1.7% of all, taken as a real one of the same size, the sums over the zone give a mean frequency of 106 cm⁻¹, a zero-point energy of 19.7 meV per atom, and at 298 K an entropy of 49.9 and a heat capacity of 24.1 J/(K·mol of atoms). The lowest gap in the spectrum runs from 72 to 81 cm⁻¹.", "The forces are those of its calculated ferromagnetic order at 0 K.", "The remaining notes are on the crystal's structure and ground state.", "The magnetic order is undecided, since the lowest states are too close to rank with confidence. The spins lie 7.8 Å or more apart and hardly couple, so they would be paramagnetic at all but the lowest temperatures.", "The gap depends on the order: in r²SCAN+U and on the same k-points, another state, with opposed spins and no net moment, has a gap that is 0.11 eV wider."]}, "run_times": {"this_property": ["Our DFT code, r²SCAN+U single point (10 atoms, 4×4×4 k-mesh, spin-polarised): 31 s on 4 vCPUs (AMD EPYC).", "Our DFT code, r²SCAN+U single point, 12 runs (spin-polarised): from 69 s (10 atoms, 4×4×4 k-mesh) to 2.9 min (20 atoms, 32 k-points) on 16 vCPUs (AMD EPYC), summing to 24 min.", "Our DFT code, PBEsol+U single point, 6 runs (10 atoms, spin-polarised): from 4 s (16 k-points, light settings) to 18 s (5×5×5 k-mesh) on 4 vCPUs (AMD EPYC), summing to 56 s.", "Our DFT code, PBEsol+U search for the lowest filling of the orbitals, 2 runs (10 atoms, 2×2×2 k-mesh, spin-polarised, light settings): 6 to 54 s each on 4 vCPUs (AMD EPYC).", "Our DFT code, PBEsol+U relaxation (10 atoms, 3×3×3 k-mesh, spin-polarised, 6 steps): 32 s on 4 vCPUs (AMD EPYC).", "Our DFT code, PBEsol+U single point with band energies, 2 runs (10 atoms, 5×5×5 k-mesh, spin-polarised): 15 s (bands at 5 k-points) and 21 s (bands at 21 k-points) on 4 vCPUs (AMD EPYC).", "Our DFT code, PBEsol+U DFPT permittivity and Born charges with their ground state (10 atoms, 3×3×3 k-mesh, 4×4×4 k-mesh for the field's response in a reduced basis, 8×8×8 k-mesh for the sum of the electric susceptibility, spin-polarised): 2.5 min on 4 vCPUs (AMD EPYC).", "phonopy, phonon spectrum and thermal properties from given force constants (10 atoms): 3 s on 4 vCPUs (AMD EPYC).", "phonopy, phonon density of states from given force constants (10 atoms): 3 s on 4 vCPUs (AMD EPYC).", "phonopy, phonon dispersion from given force constants (10 atoms): 2 s on 4 vCPUs (AMD EPYC).", "Together these used 6.9 vCPU-hours."]}}